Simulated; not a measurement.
{"formula": "Cs2SrU2O7", "space_group": "I4/mmm", "property": "electric field gradients and quadrupole couplings", "method": {"name": "r²SCAN+U (U = 1 eV on uranium)", "program": "dft", "known_error": "In our tests on 74 crystals, none a known magnet or with a U, 83 quadrupole couplings lay typically 10% from the measured ones, but small ones can be far off, and in four salts with nearly degenerate d orbitals Fe's Mössbauer splittings were mostly 1.6 to 3 times too large."}, "notes": ["The gradients are for atoms at rest. Vzz is the tensor's principal value of largest size. A coupling is the size of eQVzz/h, for the isotope's tabulated quadrupole moment Q (Stone, IAEA, INDC(NDS)-0833, 2021). A site's number counts its element's sites in the structure's order.", "Spin–orbit coupling is left out, which can move the gradients at and beside U. In our tests it moved some heavy elements' by next to nothing, and Bi's in Bi₂Se₃ by over half.", "The gradients are those of the magnetic state, whose order, uneven filling of the orbitals or slight distortion can give a site a gradient or an asymmetry that the structure's symmetry forbids. Where it makes a site's atoms differ, the largest is given. An NQR line leaves out the hyperfine field of that order, which would split it.", "The remaining notes are on the crystal's structure and ground state.", "The ground state's moments on uranium are the spins alone, without the orbital moments that spin–orbit coupling brings. The real moments on uranium, and their order, may be quite different, or they may vanish.", "In our tests on UO₂, CeO₂ and CeF₃, the gap in r²SCAN+U was about 1 to 3 eV too narrow (against the measured gaps in Chen and Kaltsoyannis, J. Phys. Chem. C 126, 11426, 2022; Lukens et al., Chemical Science, 2023; and Itoh et al., Journal of Luminescence, 2009).", "With spin–orbit coupling a gap in r²SCAN+U is usually too narrow, so it needn't be nearer the real one than the gap without.", "r²SCAN+U can choose the wrong magnetic order, or give one to a crystal that really has none."], "caution": "The crystal's structure or ground state is in some doubt; see the notes after the results.", "structure": {"cell": {"a": 4.373, "c": 23.677}, "sites": [["Cs", "4e", 0, 0, 0.1929], ["Sr", "2a", 0, 0, 0], ["U", "4e", 0, 0, 0.4097], ["O", "2b", 0, 0, 0.5], ["O", "4e", 0, 0, 0.3255], ["O", "8g", 0, 0.5, 0.0788]], "relaxed_in": "r²SCAN+U (U = 1 eV on uranium)", "starting_structure": "a calculated one from the Alexandria database"}, "values": {"sites": {"Cs": {"Vzz_1e21_V_per_m2": 3.21, "asymmetry": 0.0, "isotope": "133Cs", "quadrupole_coupling_size_MHz": 0.266, "highest_NQR_line_MHz": 0.057}, "Sr": {"Vzz_1e21_V_per_m2": -0.57, "asymmetry": 0.01, "isotope": "87Sr", "quadrupole_coupling_size_MHz": 4.19, "highest_NQR_line_MHz": 0.699}, "U": {"Vzz_1e21_V_per_m2": null}, "O1": {"Vzz_1e21_V_per_m2": 2.08, "asymmetry": 0.0, "Vzz_axis": "along c (towards a neighbouring U)", "isotope": "17O", "quadrupole_coupling_size_MHz": 1.29, "highest_NQR_line_MHz": 0.386}, "O2": {"Vzz_1e21_V_per_m2": -0.143, "asymmetry": 0.0, "Vzz_axis": "along c (towards a neighbouring U)", "isotope": "17O", "quadrupole_coupling_size_MHz": 0.089, "highest_NQR_line_MHz": 0.027}, "O3": {"Vzz_1e21_V_per_m2": 0.98, "asymmetry": 0.56, "Vzz_axis": "at right angles to c", "isotope": "17O", "quadrupole_coupling_size_MHz": 0.608, "highest_NQR_line_MHz": 0.173}}}, "ground_state": {"method": "r²SCAN+U", "program": "dft", "energy_above_hull_meV_per_atom": 0, "magnetic_order": "antiferromagnetic"}, "notes_on_the_results": {"notes": ["In 10²¹ V/m², Vzz comes out as −3.74 (asymmetry 0.00) at U. That isn't given as a value, since the f shell may be partly filled, and this calculation can't be relied on for which of its orbitals are filled.", "By Löwdin's projections, O1's p orbital along the axis of Vzz holds 1.50 electrons, and the two across it 1.64 each on average; O2's p orbital along the axis of Vzz holds 1.55 electrons, and the two across it 1.61 each on average; O3's p orbital along the axis of Vzz holds 1.63 electrons, and the two across it 1.60 each on average. These counts move charge from anions to cations, so they compare only between sites with like neighbours, and to about 0.03 electron. In our tests an imbalance of under 0.2 electron followed the gradient poorly.", "The remaining notes are on the crystal's structure and ground state.", "The electrons with a U may settle in several states, and this is the lowest that a search found in this cell."]}, "run_times": {"this_property": ["r²SCAN+U single point with electric field gradients (24 atoms, 100 k-points, spin-polarised): 50 s on 16 vCPUs (Intel Xeon).", "r²SCAN+U single point (24 atoms, 100 k-points, spin-polarised): 39 s on 16 vCPUs (AMD EPYC).", "Together these used 24 vCPU-minutes."]}}